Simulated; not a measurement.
{"formula": "KBPO4F", "space_group": "Cc", "property": "effective masses", "method": {"name": "r²SCAN without spin–orbit coupling or phonons, as the bare bands' conductivity masses, averaged over each edge's carriers at 300 K", "program": "Our DFT code and BoltzTraP2 26.3.1", "known_error": "We have no test on bands as narrow as its holes', whose masses depend strongly on the functional, and whose real carriers often hop as small polarons, while in our tests the electrons' masses of 12 semiconductors were 8% off HSE06's."}, "notes": ["A carrier's mass is the harmonic mean over directions.", "The distance to the next band is the least at one k-point, among the states within 0.1 eV of the edge.", "A density-of-states mass gives the effective density of states at 300 K, and can lie under the conductivity mass where a band isn't parabolic.", "Values are capped at 50 mₑ. A heavier mass is only rough, and the interpolation's noise can make it far too light.", "Coordinates of k are in the reciprocal axes of the conventional cell.", "The remaining notes are on the crystal's structure and ground state.", "The gap in r²SCAN is typically 20 to 30% too narrow, by our tests."], "values": {"electron_mass_mₑ": 0.57, "electron_masses_by_direction_mₑ": {"at 3° from the normal to the ab plane": 0.54, "at 3° from a": 0.58, "along b": 0.59}, "electron_density_of_states_mass_mₑ": 0.57, "effective_density_of_conduction_states_at_300_K_per_cm3": 1.1e+19, "conduction_bottom_at": "Γ", "distance_to_the_next_conduction_band_eV": 0.9, "hole_mass_mₑ": 33, "hole_masses_by_direction_mₑ": {"along b": 20, "at 9° from a": 39, "at 9° from the normal to the ab plane": "over 50"}, "hole_density_of_states_mass_mₑ": 27, "effective_density_of_valence_states_at_300_K_per_cm3": 3.5e+21, "valence_top_at": "zone-boundary point k = (0.5, 0.5, −0.5)", "distance_to_the_next_valence_band_eV": 0.0}, "structure": {"cell": {"a": 4.303, "b": 7.906, "c": 12.104, "beta": 90.33}, "sites": [["K", "4a", 0, 0.1511, 0], ["B", "4a", 0.096, 0.1602, 0.6992], ["P", "4a", 0.089, 0.4832, 0.7798], ["O", "4a", 0.2401, 0.3203, 0.7312], ["O", "4a", 0.3383, 0.0315, 0.6915], ["O", "4a", 0.3538, 0.3824, 0.2774], ["O", "4a", 0.4724, 0.0308, 0.3946], ["F", "4a", 0.4706, 0.3261, 0.0907]], "relaxed_in": "r²SCAN", "starting_structure": "a calculated one from the Materials Cloud three-dimensional crystals database, as copied in the data set Massive Atomic Diversity"}, "ground_state": {"method": "r²SCAN", "program": "our DFT code", "energy_above_hull_meV_per_atom": 0, "magnetic_order": "none"}, "notes_on_the_results": {"notes": ["Holes, whose edge lies at the zone-boundary point k = (0.5, 0.5, −0.5): 19.7 mₑ along b, 38.8 at 9° from a and 68 at 9° from the normal to the ab plane, with a harmonic mean of 32.9. Their density-of-states mass, with all bands and valleys, is 27.0 mₑ. At the edge's own wavevector, the next band lies 0.11 eV lower. Among the states within 0.1 eV of the edge, that vertical distance falls to zero.", "The remaining notes are on the crystal's structure and ground state.", "An estimate puts this formula's other structure higher. It rests on a stored DFT result in VASP's r²SCAN, shifted by a fit to the scale of our DFT code's r²SCAN. Only the shift depends on a structure that a learned potential relaxed."]}, "run_times": {"this_property": ["Our DFT code, r²SCAN single point with band energies, 5 runs (16 atoms, 48 k-points): from 11 s (bands at 172 k-points) to 24 s (bands at 320 k-points) on 16 vCPUs (AMD EPYC), summing to 79 s.", "Our DFT code, r²SCAN single point with band energies (16 atoms, 48 k-points, bands at 1 k-point): 12 s on 4 vCPUs (AMD EPYC).", "BoltzTraP2, band interpolation and Boltzmann transport (16 atoms, 6 bands, 402 irreducible k-points): 6 s on 4 vCPUs (AMD EPYC).", "Together these used 22 vCPU-minutes."]}}